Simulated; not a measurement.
{"material": "Au(111) on ZnO(10−10) (wurtzite structure)", "family": "metal films on oxides and halides", "design": {"metal": "Au(111)", "substrate": "ZnO(10-10)"}, "interface": "Au(111) on ZnO(10−10) (wurtzite structure)", "metal_structure": "fcc", "model": "A clean film on a clean face, at 0 K. It is strained to a common cell with at least six of its atoms to a layer, and never to a smaller one or a multiple of that, even where the two lattices match, so it usually meets the face at many different sites. The work of adhesion is the work to part them, or twice the metal's surface energy if that is less. The contact angle follows from it by the Young–Dupré equation.", "method": "r²SCAN+rVV10 with PAW at 450 eV, in the DFT code. The learned potential PET-MAD searched for the face's reconstruction and the film's placing, and DFT relaxed the lowest that it found, with the ceramic's lower half held and the film's outer layers rigid. There is no dipole correction. Each material's crystal and surface energy, and an insulator's band edges, were calculated once beforehand, and aren't among this design's timed runs.", "check_against_measurements": {"summary": "The work of adhesion was compared with published wetting, mostly read at second hand (Harding 1970, Ogino 1973, Li 1992, Gladkikh 2015, and others). Nearly all is of liquid drops, whose works were divided by 0.78, the median ratio of the liquids' measured tensions to the calculated surface energies. On 46 pairs, changes were 0.73 J/m² off, against 0.84 for predicting none, but changes of substrate alone were no better than predicting none, and Fe, Co and Ni on silica came out about 1 J/m² too low. So the least change is supported only for a change of metal. A single contact angle, fitted to all pairs, does better, at 0.60. Pairs that reacted in the laboratory were left out, though some are allowed here, such as Ti on MgO. The angle was not scored, and the height and the barrier are unchecked. Three pairs that were found later, on Y₂O₃ and BaTiO₃, were missed by 0.4 to 0.6 J/m², and leave those figures nearly as they are. Only 16 of the listed crystals were compared, so the rest are unchecked, as are films of Sb, Bi and compounds.", "properties": {"work of adhesion": {"bar": "missed, with an error in a change of 0.73 J/m² where at most 0.45 was allowed, and 73% of signs right where 80% were needed", "least_change_taken_as_resolved": "0.8 J/m²"}}, "failed": {"a work of adhesion's change between two substrates": "an error in a change of 0.68 J/m², against a bar of 0.45 and 0.60 for predicting no change"}}, "warnings": ["A barrier below about 1 eV may be no barrier at all, since r²SCAN's Fermi level stops near its own conduction edge, which lies up to 0.8 eV below HSE06's."], "work_of_adhesion_J_per_m2": 1.24, "work_to_part_J_per_m2": 1.24, "work_to_part_before_sides_relax_J_per_m2": 1.47, "work_to_part_by_PET_MAD_J_per_m2": 0.66, "contact_angle_degrees": 89, "metal_surface_energy_J_per_m2": 1.22, "ceramic_surface_energy_mean_of_both_faces_J_per_m2": 1.3, "first_layer_above_highest_ceramic_atom_angstrom": 2.33, "first_layer_to_nearest_ceramic_atom": {"Au–Zn": {"least_angstrom": 2.59, "mean_angstrom": 2.96}, "Au–O": {"least_angstrom": 2.35, "mean_angstrom": 2.96}}, "area_angstrom2": 100.5, "film_principal_strains": [0.0346, -0.0465], "angle_as_laid_between_film_shortest_in_plane_bond_and_face_shortest_repeat_degrees": 0.0, "k_mesh": [5, 2, 1], "electron_barrier_with_HSE06_edges_eV": 0.68, "ceramic_HSE06_gap_on_its_mesh_eV": 2.56, "barrier_range_over_the_middle_atoms_eV": 0.38, "barrier_definition": "The bulk's HSE06 conduction edge, lined up on the electrostatic potential at the slab's middle atoms, less the slab's r²SCAN+rVV10 Fermi level. The range is the span of those atoms' line-ups. That span is between single sites of a thin, relaxed slab, and isn't the mean's error. In 101 test designs the innermost atoms alone moved the mean by at most about 0.25 eV.", "bulk_HSE06_and_r2SCAN_edges_seconds_on_16_CPUs": 14, "structure_relaxed_by_PET_MAD": {"cell_angstrom": [[0.0, 5.195, 0.0], [-19.351, 0.0, 0.0], [0.0, 0.0, 27.133]], "elements": ["Zn", "Zn", "Zn", "Zn", "Zn", "Zn", "O", "O", "O", "O", "O", "O", "Zn", "Zn", "Zn", "Zn", "Zn", "Zn", "O", "O", "O", "O", "O", "O", "Zn", "Zn", "Zn", "Zn", "Zn", "Zn", "O", "O", "O", "O", "O", "O", "Zn", "Zn", "Zn", "Zn", "Zn", "Zn", "O", "O", "O", "O", "O", "O", "Zn", "Zn", "Zn", "Zn", "Zn", "Zn", "O", "O", "O", "O", "O", "O", "Zn", "Zn", "Zn", "Zn", "Zn", "Zn", "O", "O", "O", "O", "O", "O", "Au", "Au", "Au", "Au", "Au", "Au", "Au", "Au", "Au", "Au", "Au", "Au", "Au", "Au", "Au", "Au", "Au", "Au", "Au", "Au", "Au", "Au", "Au", "Au", "Au", "Au", "Au", "Au", "Au", "Au", "Au", "Au", "Au", "Au", "Au", "Au", "Au", "Au", "Au", "Au", "Au", "Au", "Au", "Au", "Au", "Au", "Au", "Au", "Au", "Au", "Au", "Au", "Au", "Au", "Au", "Au"], "positions_angstrom": [[-12.904, 0.166, 5.77], [-9.678, 0.166, 5.77], [-6.453, 0.166, 5.77], [-3.228, 0.166, 5.77], [-0.003, 0.166, 5.77], [-16.129, 0.166, 5.77], [-12.9, 1.986, 5.5], [-9.675, 1.986, 5.5], [-6.45, 1.986, 5.5], [-3.225, 1.986, 5.5], [-19.351, 1.986, 5.5], [-16.125, 1.986, 5.5], [-14.512, 2.583, 6.318], [-11.287, 2.583, 6.318], [-8.062, 2.583, 6.318], [-4.837, 2.583, 6.318], [-1.612, 2.583, 6.318], [-17.738, 2.583, 6.318], [-14.516, 4.55, 6.381], [-11.291, 4.55, 6.381], [-8.066, 4.55, 6.381], [-4.84, 4.55, 6.381], [-1.615, 4.55, 6.381], [-17.741, 4.55, 6.381], [-14.513, 0.002, 8.28], [-11.288, 0.002, 8.28], [-8.063, 0.002, 8.28], [-4.838, 0.002, 8.28], [-1.613, 0.002, 8.28], [-17.738, 0.002, 8.28], [-14.513, 1.973, 8.28], [-11.288, 1.973, 8.28], [-8.063, 1.973, 8.28], [-4.838, 1.973, 8.28], [-1.613, 1.973, 8.28], [-17.738, 1.973, 8.28], [-12.903, 2.597, 9.178], [-9.676, 2.6, 9.174], [-6.45, 2.599, 9.176], [-3.223, 2.596, 9.18], [0.0, 2.595, 9.178], [-16.128, 2.595, 9.178], [-12.908, 4.574, 9.196], [-9.678, 4.575, 9.196], [-6.445, 4.574, 9.195], [-3.219, 4.573, 9.195], [0.001, 4.572, 9.193], [-16.129, 4.572, 9.194], [-12.955, 5.194, 11.095], [-9.694, 5.185, 11.115], [-6.416, 5.189, 11.107], [-3.177, 5.196, 11.086], [0.012, 5.194, 11.077], [-16.161, 5.195, 11.08], [-12.949, 1.972, 11.071], [-9.691, 1.965, 11.066], [-6.416, 1.968, 11.068], [-3.178, 1.973, 11.072], [0.014, 1.968, 11.063], [-16.158, 1.97, 11.066], [-14.562, 2.632, 11.968], [-11.318, 2.648, 11.896], [-8.055, 2.648, 11.875], [-4.796, 2.643, 11.926], [-1.572, 2.623, 11.996], [-17.752, 2.616, 12.015], [-14.57, 4.571, 11.988], [-11.338, 4.569, 11.945], [-8.05, 4.563, 11.923], [-4.781, 4.572, 11.965], [-1.575, 4.568, 11.994], [-17.752, 4.566, 11.996], [-9.527, 4.746, 14.443], [-8.168, 2.124, 14.433], [-12.245, 4.75, 14.377], [-10.906, 2.127, 14.427], [-15.01, 4.774, 14.34], [-13.654, 2.139, 14.393], [-17.824, 4.788, 14.329], [-16.429, 2.153, 14.336], [-20.649, 4.776, 14.334], [-19.231, 2.154, 14.318], [-23.437, 4.757, 14.351], [-22.019, 2.14, 14.37], [-26.173, 4.744, 14.413], [-24.778, 2.131, 14.417], [-9.548, 1.245, 16.88], [-8.161, 3.84, 16.875], [-12.319, 1.239, 16.854], [-10.933, 3.843, 16.861], [-15.084, 1.241, 16.817], [-13.696, 3.853, 16.817], [-17.842, 1.25, 16.793], [-16.458, 3.863, 16.776], [-20.594, 1.244, 16.803], [-19.221, 3.865, 16.768], [-23.356, 1.237, 16.838], [-21.983, 3.857, 16.795], [-26.125, 1.241, 16.872], [-24.744, 3.846, 16.841], [-9.546, 2.947, 19.265], [-8.164, 0.349, 19.265], [-12.311, 2.947, 19.265], [-10.928, 0.349, 19.265], [-15.075, 2.947, 19.265], [-13.693, 0.349, 19.265], [-17.84, 2.947, 19.265], [-16.457, 0.349, 19.265], [-20.604, 2.947, 19.265], [-19.222, 0.349, 19.265], [-23.368, 2.947, 19.265], [-21.986, 0.349, 19.265], [-26.133, 2.947, 19.265], [-24.751, 0.349, 19.265], [-9.546, 4.679, 21.632], [-8.164, 2.081, 21.632], [-12.311, 4.679, 21.632], [-10.928, 2.081, 21.632], [-15.075, 4.679, 21.632], [-13.693, 2.081, 21.632], [-17.84, 4.679, 21.632], [-16.457, 2.081, 21.632], [-20.604, 4.679, 21.632], [-19.222, 2.081, 21.632], [-23.368, 4.679, 21.632], [-21.986, 2.081, 21.632], [-26.133, 4.679, 21.632], [-24.751, 2.081, 21.632]]}, "structure_relaxed_by_DFT": {"cell_angstrom": [[0.0, 5.195, 0.0], [-19.351, 0.0, 0.0], [0.0, 0.0, 27.133]], "elements": ["Zn", "Zn", "Zn", "Zn", "Zn", "Zn", "O", "O", "O", "O", "O", "O", "Zn", "Zn", "Zn", "Zn", "Zn", "Zn", "O", "O", "O", "O", "O", "O", "Zn", "Zn", "Zn", "Zn", "Zn", "Zn", "O", "O", "O", "O", "O", "O", "Zn", "Zn", "Zn", "Zn", "Zn", "Zn", "O", "O", "O", "O", "O", "O", "Zn", "Zn", "Zn", "Zn", "Zn", "Zn", "O", "O", "O", "O", "O", "O", "Zn", "Zn", "Zn", "Zn", "Zn", "Zn", "O", "O", "O", "O", "O", "O", "Au", "Au", "Au", "Au", "Au", "Au", "Au", "Au", "Au", "Au", "Au", "Au", "Au", "Au", "Au", "Au", "Au", "Au", "Au", "Au", "Au", "Au", "Au", "Au", "Au", "Au", "Au", "Au", "Au", "Au", "Au", "Au", "Au", "Au", "Au", "Au", "Au", "Au", "Au", "Au", "Au", "Au", "Au", "Au", "Au", "Au", "Au", "Au", "Au", "Au", "Au", "Au", "Au", "Au", "Au", "Au"], "positions_angstrom": [[-12.904, 0.166, 5.77], [-9.678, 0.166, 5.77], [-6.453, 0.166, 5.77], [-3.228, 0.166, 5.77], [-0.003, 0.166, 5.77], [-16.129, 0.166, 5.77], [-12.9, 1.986, 5.5], [-9.675, 1.986, 5.5], [-6.45, 1.986, 5.5], [-3.225, 1.986, 5.5], [-19.351, 1.986, 5.5], [-16.125, 1.986, 5.5], [-14.512, 2.583, 6.318], [-11.287, 2.583, 6.318], [-8.062, 2.583, 6.318], [-4.837, 2.583, 6.318], [-1.612, 2.583, 6.318], [-17.738, 2.583, 6.318], [-14.516, 4.55, 6.381], [-11.291, 4.55, 6.381], [-8.066, 4.55, 6.381], [-4.84, 4.55, 6.381], [-1.615, 4.55, 6.381], [-17.741, 4.55, 6.381], [-14.513, 0.002, 8.28], [-11.288, 0.002, 8.28], [-8.063, 0.002, 8.28], [-4.838, 0.002, 8.28], [-1.613, 0.002, 8.28], [-17.738, 0.002, 8.28], [-14.513, 1.973, 8.28], [-11.288, 1.973, 8.28], [-8.063, 1.973, 8.28], [-4.838, 1.973, 8.28], [-1.613, 1.973, 8.28], [-17.738, 1.973, 8.28], [-12.904, 2.599, 9.176], [-9.676, 2.604, 9.172], [-6.449, 2.602, 9.173], [-3.222, 2.597, 9.178], [0.001, 2.595, 9.176], [-16.128, 2.595, 9.177], [-12.907, 4.574, 9.191], [-9.678, 4.578, 9.197], [-6.445, 4.577, 9.194], [-3.22, 4.572, 9.189], [0.001, 4.57, 9.185], [-16.129, 4.571, 9.186], [-12.952, 5.198, 11.092], [-9.69, 5.193, 11.118], [-6.416, 5.195, 11.108], [-3.175, 5.197, 11.082], [0.014, 5.19, 11.072], [-16.161, 5.193, 11.075], [-12.952, 1.975, 11.066], [-9.69, 1.972, 11.062], [-6.415, 1.973, 11.063], [-3.173, 1.973, 11.066], [0.015, 1.965, 11.054], [-16.163, 1.968, 11.06], [-14.571, 2.623, 11.968], [-11.323, 2.646, 11.89], [-8.053, 2.65, 11.872], [-4.789, 2.638, 11.92], [-1.564, 2.613, 11.998], [-17.754, 2.606, 12.014], [-14.568, 4.561, 11.968], [-11.336, 4.566, 11.942], [-8.047, 4.563, 11.927], [-4.779, 4.566, 11.954], [-1.574, 4.556, 11.973], [-17.751, 4.552, 11.976], [-9.528, 4.756, 14.395], [-8.17, 2.136, 14.406], [-12.245, 4.778, 14.324], [-10.905, 2.144, 14.4], [-15.01, 4.836, 14.302], [-13.652, 2.18, 14.372], [-17.825, 4.877, 14.3], [-16.427, 2.229, 14.312], [-20.65, 4.857, 14.3], [-19.234, 2.24, 14.291], [-23.439, 4.796, 14.307], [-22.025, 2.198, 14.349], [-26.175, 4.759, 14.364], [-24.782, 2.154, 14.391], [-9.55, 1.238, 16.795], [-8.162, 3.839, 16.79], [-12.323, 1.237, 16.772], [-10.937, 3.845, 16.778], [-15.089, 1.252, 16.742], [-13.7, 3.865, 16.74], [-17.844, 1.266, 16.721], [-16.461, 3.88, 16.715], [-20.595, 1.259, 16.731], [-19.223, 3.882, 16.71], [-23.356, 1.241, 16.759], [-21.984, 3.872, 16.726], [-26.126, 1.236, 16.787], [-24.744, 3.852, 16.761], [-9.547, 2.912, 19.119], [-8.164, 0.314, 19.119], [-12.311, 2.912, 19.119], [-10.929, 0.314, 19.119], [-15.076, 2.912, 19.119], [-13.693, 0.314, 19.119], [-17.84, 2.912, 19.119], [-16.458, 0.314, 19.119], [-20.604, 2.912, 19.119], [-19.222, 0.314, 19.119], [-23.369, 2.912, 19.119], [-21.986, 0.314, 19.119], [-26.133, 2.912, 19.119], [-24.751, 0.314, 19.119], [-9.547, 4.644, 21.487], [-8.164, 2.046, 21.487], [-12.311, 4.644, 21.487], [-10.929, 2.046, 21.487], [-15.076, 4.644, 21.487], [-13.693, 2.046, 21.487], [-17.84, 4.644, 21.487], [-16.458, 2.046, 21.487], [-20.604, 4.644, 21.487], [-19.222, 2.046, 21.487], [-23.369, 4.644, 21.487], [-21.986, 2.046, 21.487], [-26.133, 4.644, 21.487], [-24.751, 2.046, 21.487]]}, "run_times": ["search of a film's placings with PET-MAD (128 atoms): 59 s on 16 vCPUs (AMD EPYC).", "r²SCAN+rVV10 relaxation of a slab, 5 runs (56 to 128 atoms): 51 to 247 s each on 16 vCPUs (AMD EPYC).", "r²SCAN+rVV10 levels of a slab (128 atoms): 110 s on 16 vCPUs (AMD EPYC)."]}